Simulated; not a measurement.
{"formula": "Cs2NpO2(SO4)2", "space_group": "P2_1/c", "property": "Bader charges", "method": {"name": "r²SCAN+U (U = 1 eV on Np), with Bader's analysis of the density", "program": "our DFT code", "known_error": "In our tests on over 100 crystals, our DFT code's and VASP's mean charges of an element differed by 0.01 e in the median, and by about 0.3 e at most, in perchlorates, where our DFT code's match a calculation with all the electrons."}, "notes": ["Sites are numbered by element in the order of the structure's list, and are given only where an element's atoms differ by 0.05 e or more.", "A Bader charge is not an oxidation state: in a salt it's usually smaller, and in an alloy it also counts how the atoms share the space.", "Our own script averages the atoms' charges, and gives any maximum of the density on a bond between two like atoms of a non-metal or metalloid to those atoms.", "The values leave out spin–orbit coupling.", "The remaining notes are on the crystal's structure and ground state.", "The ground state's moments on neptunium are the spins alone, without the orbital moments that spin–orbit coupling brings. The real moments on neptunium, and their order, may be quite different, or they may vanish.", "With spin–orbit coupling a gap in r²SCAN+U is usually too narrow, so it needn't be nearer the real one than the gap without.", "r²SCAN+U can choose the wrong magnetic order, or give one to a crystal that really has none."], "caution": "The crystal's structure or ground state is in some doubt; see the notes after the results.", "values": {"mean_charges_e": {"Cs": 0.93, "Np": 2.95, "S": 4.06, "O": -1.29}, "charges_of_unlike_sites_e": {"O1": -1.42, "O2": -1.43, "O3": -1.37, "O4": -1.37, "O5": -0.87, "O6": -0.89, "O7": -1.39, "O8": -1.39, "O9": -1.42, "O10": -1.39}, "mean_basin_volumes_Å3": {"Cs": 37.4, "Np": 14.3, "S": 3.6, "O": 17.2}}, "structure": {"cell": {"a": 10.8, "b": 9.041, "c": 13.041, "beta": 120.97}, "sites": [["Cs", "4e", 0.2117, 0.0991, 0.4312], ["Cs", "4e", 0.2696, 0.5756, 0.3007], ["Np", "4e", 0.2811, 0.0086, 0.1409], ["S", "4e", 0.0239, 0.7447, 0.4389], ["S", "4e", 0.4849, 0.6869, 0.1402], ["O", "4e", 0.0195, 0.2022, 0.6804], ["O", "4e", 0.0938, 0.6439, 0.0318], ["O", "4e", 0.1058, 0.1877, 0.058], ["O", "4e", 0.1232, 0.6133, 0.4666], ["O", "4e", 0.202, 0.5675, 0.7178], ["O", "4e", 0.3596, 0.0838, 0.0622], ["O", "4e", 0.3587, 0.2242, 0.2823], ["O", "4e", 0.4003, 0.7141, 0.6735], ["O", "4e", 0.4346, 0.6978, 0.014], ["O", "4e", 0.4727, 0.5335, 0.1768]], "relaxed_in": "r²SCAN+U (U = 1 eV on Np)", "starting_structure": "a calculated one from the Materials Project"}, "ground_state": {"method": "r²SCAN+U", "program": "our DFT code", "energy_above_hull_meV_per_atom": 0, "magnetic_order": "ferromagnetic", "kind_of_order_is_decided_in_this_method": false}, "notes_on_the_results": {"notes": ["The remaining notes are on the crystal's structure and ground state.", "The magnetic order is undecided, since the lowest states are too close to rank with confidence.", "The ground state's band edges weren't searched for again with spin–orbit coupling, so its gap with that may be too wide."]}, "run_times": {"this_property": ["Our DFT code, r²SCAN+U single point with Bader charges (60 atoms, 36 k-points, spin-polarised): 3.5 min on 16 vCPUs (AMD EPYC)."]}}